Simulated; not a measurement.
{"formula": "Ce2CoSi3", "space_group": "P6/mmm", "property": "surface energy and work function", "of": {"face": "(0 0 0 1)", "terminations": ["half a plane of Ce, with CoSi3 at 2.10 Å beneath it as cut", "half a plane of Ce, with CoSi3 at 2.10 Å beneath it as cut"]}, "method": {"name": "r²SCAN on a slab", "program": "dft"}, "notes": ["The cut leaves half of one plane on each side, and a face that ends in a whole plane can have very different values.", "The cut breaks 32.2 Ce–Si (3.11 to 3.17 Å) and 10.7 Ce–Co (3.13 Å) bonds per nm², for the two new faces together.", "The slab's two sides end in the same planes, but their atoms may lie differently, so its energy and stress are their means, and any pair of numbers has one for each.", "The slab is bare and stoichiometric. A learned potential (PET-OMat) chose its cut and starting positions, from which r²SCAN relaxed it, with its middle held.", "The remaining notes are on the crystal's structure and ground state.", "r²SCAN leaves the 4f electron of trivalent Ce at the Fermi level, which can make an insulator a metal. A partly filled 4f shell has several states in r²SCAN, and a calculation can end in one that is up to 0.1 eV per atom above the lowest.", "r²SCAN can give a metal moments that are too large, or that the real one lacks, and can choose the wrong order."], "caution": "Some of these results are doubtful; see the notes after them.", "values": {"mean_surface_energy_J_per_m2": null, "work_function_eV": null}, "structure": {"cell": {"a": 8.032, "c": 4.201}, "sites": [["Ce", "1a", 0, 0, 0], ["Ce", "3f", 0.5, 0, 0], ["Co", "2d", "1/3", "2/3", 0.5], ["Si", "6m", 0.1709, 0.3418, 0.5]], "relaxed_in": "r²SCAN", "starting_structure": "a measured one from the Crystallography Open Database", "slab": {"atoms": 36, "thickness_A": 12.6, "surface_cell": {"a": 8.03, "b": 8.03, "gamma": 120.0}}}, "ground_state": {"method": "r²SCAN", "program": "dft", "energy_above_hull_meV_per_atom": 0, "magnetic_order": "ferrimagnetic", "kind_of_order_is_decided_in_this_method": false}, "notes_on_the_results": {"notes": ["Those differ slightly, which adds to the error of any difference between the runs, and can by itself fail a check.", "The slab, or the cell that it's set against, may not have kept the crystal's state of spins and orbitals. So its figures are unreliable, and none is given as a value.", "The remaining notes are on the crystal's structure and ground state.", "Learned potentials relaxed some other structures of this formula and put them higher, and DFT didn't calculate them, so one may still be lower.", "The magnetic order is undecided, since the lowest states are too close to rank with confidence."], "on_the_method": {"known_error": "None applies, since it gives no value."}}, "run_times": {"this_property": ["The learned potential PET-OMat, first guess at the structure, which DFT may not use (12 atoms): 10 s on 4 vCPUs (AMD EPYC).", "The learned potential PET-OMat, screening and relaxations of candidate slabs, 3 runs (at most 96 atoms): from 42 s (1 face) to 4.5 min (11 faces) on 16 vCPUs (AMD EPYC), summing to 6.0 min.", "r²SCAN relaxation in a fixed cell (48 atoms, 25 k-points, spin-polarised, cell with vacuum, 6 steps): 6.3 min on 16 vCPUs (Intel Xeon).", "r²SCAN single point, 2 runs (spin-polarised): 2.1 min (48 atoms, 49 k-points, cell with vacuum) and 2.5 min (12 atoms, 1,225 k-points) on 16 vCPUs.", "r²SCAN relaxation in a fixed cell, 2 runs (25 k-points, spin-polarised, cell with vacuum): 25 min (36 atoms, 6 steps) and 68 min (48 atoms, 8 steps) on 16 vCPUs.", "r²SCAN relaxation in a fixed cell (36 atoms, 25 k-points, spin-polarised, cell with vacuum, 6 steps): 2.0 h on 32 vCPUs (Intel Xeon).", "r²SCAN single point, with its SCF unconverged, 2 runs (49 k-points, spin-polarised, cell with vacuum): 51 min (48 atoms) and 78 min (36 atoms) on 16 vCPUs (Intel Xeon).", "r²SCAN single point, 2 runs (49 k-points, spin-polarised, cell with vacuum): 69 min (36 atoms) and 73 min (48 atoms) on 32 vCPUs (Intel Xeon).", "r²SCAN single point, 3 runs (spin-polarised): from 1.8 min (12 atoms, 784 k-points) to 27 min (36 atoms, 49 k-points, cell with vacuum) on 16 vCPUs, summing to 41 min.", "r²SCAN relaxation in a fixed cell, with its SCF unconverged, 2 runs (36 atoms, 25 k-points, spin-polarised, cell with vacuum): 21 to 27 min each on 16 vCPUs (Intel Xeon).", "Together these used 228 vCPU-hours.", "These runs were for 4 cuts of its faces together."]}}